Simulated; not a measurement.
{"formula": "Ni6Rh2Pt", "space_group": "C2/m", "property": "plasma frequency and Fermi velocity", "method": {"name": "r²SCAN", "program": "The DFT code and BoltzTraP2 26.3.1", "known_error": "In our tests on 28 metals, its plasma frequencies missed the measured ones by 13% in the median and were mostly too high, most of all in the magnets Fe and FeSn, at 1.7 and 2.6 times the measured."}, "notes": ["BoltzTraP2 interpolated the bands from 11740 irreducible k-points. The sums over the Fermi surface are at 300 K, without spin–orbit coupling. The plasma frequency is Drude's, unscreened. All electrons are taken to have one mean free path λ, which isn't calculated. Correlations that make electrons heavier are left out.", "These are the figures of the magnetic order that is given, and can change much with that order.", "The remaining notes are on the crystal's structure and ground state.", "The magnetic orders were compared without spin–orbit coupling, which is strong on Rh, and can change which is lowest.", "r²SCAN can give a metal moments that are too large, or that the real one lacks, and can choose the wrong order."], "structure": {"cell": {"a": 8.052, "b": 3.66, "c": 7.684, "beta": 107.53}, "sites": [["Ni", "4i", 0.0038, 0, 0.3416], ["Ni", "4i", 0.3361, 0, 0.1177], ["Ni", "4i", 0.3384, 0, 0.4482], ["Rh", "4i", 0.3234, 0, 0.7647], ["Pt", "2a", 0, 0, 0]], "relaxed_in": "r²SCAN", "starting_structure": "a calculated one from the Alexandria database"}, "values": {"plasma_frequency_eV": 5.07, "rms_fermi_velocity_1e5_m_per_s": 3.26, "resistivity_times_mean_free_path_1e-16_ohm_m2": 7.88, "lowest_plasma_frequency_eV": 4.92, "highest_plasma_frequency_eV": 5.35, "resistivity_times_mean_free_path_along_best_axis_1e-16_ohm_m2": 7.59, "resistivity_times_mean_free_path_along_worst_axis_1e-16_ohm_m2": 8.36, "spin_polarisation_of_current_percent": 26}, "ground_state": {"method": "r²SCAN", "program": "dft", "energy_above_hull_meV_per_atom": 20, "magnetic_order": "ferromagnetic"}, "notes_on_the_results": {"notes": ["The plasma frequency is 5.35 eV at 15° from a, 4.93 at 15° from the normal to the ab plane and 4.92 along b, with a root mean square of 5.07.", "The resistivity times λ is 7.59 × 10⁻¹⁶ Ω m² along b, 7.73 at 5° from the normal to the bc plane and 8.36 at 5° from c, with a harmonic mean of 7.88.", "The mean plasma frequency is 4.02 eV for the majority spin and 3.09 eV for the minority spin, which add in squares. In these sums the two spins have 0.19 and 0.92 states per eV and atom, with root-mean-square velocities of 6.18 and 2.19 × 10⁵ m/s. With one relaxation time, the current's spin polarisation is 26%, in favour of the majority spin."]}, "run_times": {"this_property": ["r²SCAN single point with band energies, 49 runs (9 atoms, 960 k-points, spin-polarised): from 22 s (bands at 259 k-points) to 48 s (bands at 419 k-points) on 16 vCPUs (AMD EPYC), summing to 29 min.", "BoltzTraP2, band interpolation and Boltzmann transport, 3 runs (9 atoms, 18 bands): from 27 s (518 irreducible k-points) to 38 s (1,403 irreducible k-points) on 4 vCPUs (AMD EPYC), summing to 95 s.", "BoltzTraP2, band interpolation and Boltzmann transport, 2 runs (9 atoms, 18 bands): 59 s (4,016 irreducible k-points) and 8.2 min (11,740 irreducible k-points) on 32 vCPUs (AMD EPYC).", "Together these used 13 vCPU-hours."]}}